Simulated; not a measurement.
{"formula": "KNi2(SeO4)2(OH)·H2O", "space_group": "Cm", "property": "altermagnetism and spin splitting", "method": {"name": "r²SCAN+U (U = 2.4 eV on Ni)", "program": "dft", "known_error": "Its classing of a given order agreed with a second analysis for all 137 antiferromagnets in our tests, so it is as sure as the calculated order and structure."}, "notes": ["These values belong to the calculated collinear order, which may well not be the real one, and another order would have others.", "The remaining notes are on the crystal's structure and ground state.", "In our tests on oxides of divalent Mn or Ni, the gap in r²SCAN with a U was mostly too narrow, by up to 1.8 eV.", "r²SCAN+U can choose the wrong magnetic order, or give one to a crystal that really has none."], "structure": {"cell": {"a": 9.002, "b": 6.368, "c": 7.7, "beta": 113.54}, "sites": [["K", "2a", 0.0001, 0, 0.0002], ["Ni", "4b", 0.2477, 0.2463, 0.5032], ["H", "2a", 0.1809, 0, 0.7145], ["H", "2a", 0.8142, 0, 0.2813], ["H", "2a", 0.9764, 0, 0.4847], ["Se", "2a", 0.4202, 0, 0.2211], ["Se", "2a", 0.5787, 0, 0.7808], ["O", "2a", 0.1494, 0, 0.5787], ["O", "2a", 0.302, 0, 0.9985], ["O", "2a", 0.3063, 0, 0.3501], ["O", "2a", 0.6932, 0, 0.6522], ["O", "2a", 0.6975, 0, 0.0037], ["O", "2a", 0.847, 0, 0.418], ["O", "4b", 0.0329, 0.2862, 0.2755], ["O", "4b", 0.4666, 0.2141, 0.7262]], "relaxed_in": "r²SCAN+U (U = 2.4 eV on Ni)", "starting_structure": "a calculated one from the Materials Project"}, "values": {"is_altermagnet": false, "largest_spin_moment_within_a_sphere_μB": 1.71, "best_other_order_less_best_altermagnet_meV_per_magnetic_atom": -1.5}, "ground_state": {"method": "r²SCAN+U", "program": "dft", "energy_above_hull_meV_per_atom": 0, "magnetic_order": "antiferromagnetic"}, "notes_on_the_results": {"notes": ["In the calculated order, spins are opposed in all of the Ni–Ni pairs at 3.14 Å and in all at 3.23 Å. The real crystal's pattern can be another.", "It isn't an altermagnet, since a translation takes one spin's atoms to the other's, which makes the two spins' bands the same at every k-point. Of the orders that were searched, the best altermagnet lies 1.5 meV per Ni higher. That compares the best order of each sort on the structure and k-points of the search's rougher runs, and so leaves out what each gains by relaxing."]}}